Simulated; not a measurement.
{"material": "amorphous SiO₂/largely crystalline HfO₂ with an oxide layer of 75% Mo and 25% V", "family": "dipole layers between amorphous silica and largely crystalline hafnia", "design": {"dopant": "V", "codopant": "Mo", "share": 75}, "added_cations_1e14_per_cm2": {"Mo": 5.44, "V": 1.81}, "method": "Learned potentials made this structure. NEP89 quenched the two films, and PET-MAD relaxed them, and then, with every mass set to 25 u, melted the middle of the stack at 5000 K, held it at 3200 K for 4.5 ps, cooled it to 1400 K in 9 ps and then to 100 K, and relaxed it. r²SCAN at 500 eV (PAW, Γ point, dipole correction) then relaxed it for up to 12 steps, towards 0.12 eV/Å. Atoms tagged 0 stayed where the potentials put them, and those tagged 2 moved as one body. The undoped stacks' and crystalline oxides' values were calculated beforehand in the DFT code, with the same PAW files. A threshold shift is the vacuum step of a blank, which is the same stack with a layer of HfO₂, less this stack's.", "check_against_measurements": "This method missed its check: for six elements, differences between mean shifts were 0.32 V off, where 0.25 was allowed and predicting no change gives 0.44. That supports a large change's direction, and not its size. The other quantities are unchecked. No measured shift was compared for Mo. No measured shift was compared for V.", "limits": "There is no silicon channel, gate metal or fixed charge, and the layer was put at the interface by hand. The potentials have no explicit long-range electrostatics. PET-MAD's energies favour large dipoles more than r²SCAN's do, so it probably exaggerates differences between layers. The slab's free faces can set its gap. The melt's height is fixed by an assumed volume for each oxide, which the added thickness mostly repeats.", "note": "This is one small glass. Its step scatters from glass to glass by 0.6 to 1.2 V, depending on the layer, so only the mean of many is a prediction. A state's shares are as the DFT code divides it among the atoms, and another division would give other shares.", "zero_of_the_shifts": "The blank only adds HfO₂ to HfO₂, which should shift nothing, yet its vacuum step lies 0.26 ± 0.05 V from that of the stack with no layer, for an unknown cause. So the zero of these shifts is unsure by about that much, and those from the blank were mostly more negative than the measured ones. This layer's mean shift is negative from the blank and positive from the stack with no layer, so the calculation doesn't show which way it moves a threshold.", "threshold_shift_of_all_cells_V": {"mean": -0.216, "standard_error": 0.086, "cells": 121, "mean_from_the_stack_with_no_layer": 0.033}, "r2SCAN": {"vacuum_step_hafnia_less_silica_eV": -1.103, "slab_gap_eV": 2.024, "highest_filled_state_shares": {"O": 0.95, "Si": 0.0, "Hf": 0.05, "Mo": 0.0, "V": 0.0}, "lowest_empty_state_shares": {"O": 0.35, "Si": 0.0, "Hf": 0.04, "Mo": 0.61, "V": 0.01}, "threshold_shift_V": -0.841, "largest_force_left_eV_per_angstrom": 0.929, "dopants": {"Mo": {"effective_coordination_number": 4.01, "oxygen_bond_angstrom": 1.79, "share_of_its_oxygens_on_Si": 0.04, "share_of_its_oxygens_on_Hf": 0.5}, "V": {"effective_coordination_number": 3.92, "oxygen_bond_angstrom": 1.715, "share_of_its_oxygens_on_Si": 0.12, "share_of_its_oxygens_on_Hf": 0.75}}, "Si_O_Si_bridges": 47, "oxygens_on_one_Si": 2, "O_O_bonds": 0}, "structure_from_the_learned_potentials": {"cell_angstrom": [10.5, 10.5, 31.0], "elements": "O O O O O Si Si O Si Si Si Si O O O O O O Si O O O Si O Si Si O Si Si O O O O O O Si O O O O Si O O O O Si Si Si O O O Si Si Si O O O O O O O Si O O O Si O O Si Si O O Hf Hf O Hf Hf O Hf O O O O O Hf O O O O Hf O O Hf Hf Hf Hf Hf O Hf O O Hf Hf O O O O O O O O Hf O O Hf O Hf O O O O O Hf O O Hf O O O O O Hf O O O O Hf O Hf O O O Hf O O O O O O O O O Mo V O O Mo O Mo O Mo V O O O O O Mo O O O Mo O O O", "tags": "1110001010101101001111000100110001011100111010110101001111011100011100002121211222111211111221211111222121112222222222212111111221222111211212221111111111111111111111111111111", "positions_angstrom": [[7.155, 0.739, 9.755], [1.222, 7.934, 9.805], [10.279, 8.547, 12.537], [3.056, 2.138, 5.465], [9.836, 2.84, 7.758], [6.588, 8.017, 8.715], [9.603, 7.093, 12.296], [6.633, 6.939, 7.511], [2.774, 8.24, 9.493], [5.746, 5.693, 7.023], [6.057, 3.717, 12.541], [9.728, 3.36, 6.204], [9.024, 9.907, 10.771], [3.426, 1.672, 13.32], [7.892, 8.933, 8.56], [2.458, 0.275, 11.317], [4.562, 0.267, 6.633], [6.863, 2.815, 7.698], [6.614, 6.714, 11.726], [1.867, 2.767, 11.629], [6.334, 3.476, 14.135], [6.561, 7.284, 10.19], [1.737, 2.535, 6.299], [1.404, 1.349, 7.375], [3.181, 6.99, 6.878], [0.666, 6.425, 10.068], [0.522, 5.616, 8.707], [4.098, 9.515, 7.499], [9.568, 9.985, 12.296], [3.832, 9.442, 13.12], [2.936, 9.624, 8.651], [5.341, 8.984, 8.388], [10.031, 4.957, 6.329], [0.099, 0.748, 12.335], [1.696, 6.51, 6.477], [1.22, 1.324, 11.288], [3.658, 8.193, 10.823], [2.677, 7.048, 13.011], [3.284, 7.019, 8.513], [5.412, 4.876, 8.384], [3.725, 0.366, 12.351], [0.534, 1.558, 9.863], [6.601, 5.093, 11.879], [1.871, 3.975, 7.068], [4.446, 3.756, 12.278], [6.883, 3.196, 6.103], [1.661, 5.8, 12.767], [3.004, 3.165, 12.721], [3.531, 8.483, 6.376], [2.228, 4.42, 13.448], [0.426, 2.668, 5.343], [3.861, 7.97, 12.408], [5.512, 3.273, 8.498], [0.095, 1.511, 8.331], [9.714, 6.6, 10.751], [7.99, 7.15, 12.517], [1.626, 5.65, 11.131], [4.621, 10.06, 19.076], [6.562, 4.777, 5.974], [5.094, 0.544, 11.483], [6.872, 2.434, 11.913], [8.402, 10.264, 9.325], [9.449, 0.382, 8.233], [4.343, 6.039, 6.298], [8.344, 2.953, 5.496], [6.174, 1.512, 10.775], [5.395, 2.668, 9.951], [5.352, 7.325, 12.552], [0.892, 5.282, 7.169], [4.426, 1.811, 6.256], [4.299, 2.592, 7.679], [5.72, 2.302, 5.408], [7.389, 1.801, 25.227], [1.886, 0.747, 20.599], [2.136, 0.658, 25.646], [0.53, 4.601, 21.152], [3.888, 1.808, 25.226], [10.079, 4.658, 16.154], [8.627, 6.022, 16.164], [2.133, 5.912, 25.654], [0.386, 3.061, 23.648], [9.136, 8.351, 25.596], [0.718, 8.975, 16.814], [5.897, 6.913, 21.786], [5.687, 0.578, 20.592], [5.641, 0.658, 25.65], [1.707, 5.536, 18.175], [4.2, 6.012, 14.901], [1.866, 9.728, 21.994], [7.229, 8.348, 21.469], [9.076, 9.226, 21.945], [0.384, 5.587, 23.839], [3.884, 7.062, 25.224], [9.298, 2.894, 17.314], [9.137, 9.719, 24.117], [6.064, 3.649, 18.361], [8.724, 0.623, 19.795], [7.535, 1.463, 21.289], [7.291, 3.429, 21.503], [9.886, 4.732, 19.372], [9.134, 5.91, 25.657], [0.386, 1.804, 25.227], [5.638, 9.722, 24.121], [5.266, 5.315, 17.376], [5.636, 5.914, 25.653], [0.713, 6.585, 21.125], [3.514, 7.642, 20.249], [3.802, 1.232, 21.154], [7.389, 0.336, 23.829], [5.636, 3.1, 25.601], [9.137, 3.096, 25.609], [2.135, 9.725, 24.118], [2.133, 8.353, 25.59], [0.385, 8.313, 23.637], [7.387, 7.058, 25.226], [0.385, 0.34, 23.831], [9.136, 4.468, 24.134], [7.396, 3.059, 23.648], [5.632, 8.354, 25.596], [2.87, 3.809, 16.182], [3.887, 8.314, 23.638], [4.004, 2.738, 18.353], [3.768, 3.295, 21.219], [2.435, 4.782, 22.066], [9.704, 9.16, 19.293], [0.376, 8.512, 21.31], [8.526, 6.89, 20.559], [7.391, 8.308, 23.64], [3.885, 5.586, 23.841], [8.617, 6.862, 17.926], [3.89, 0.34, 23.834], [5.636, 4.474, 24.131], [2.138, 3.099, 25.601], [7.98, 2.307, 18.801], [6.044, 7.65, 19.194], [1.91, 0.833, 18.481], [0.384, 7.06, 25.223], [5.523, 4.265, 22.117], [4.118, 6.245, 21.615], [9.135, 0.653, 25.647], [5.73, 9.707, 22.004], [7.388, 5.586, 23.84], [2.133, 4.472, 24.13], [3.888, 3.061, 23.644], [3.168, 1.1, 16.126], [5.673, 2.665, 20.19], [0.077, 6.092, 13.18], [9.841, 0.851, 17.928], [6.028, 2.422, 16.725], [8.434, 10.048, 13.472], [7.186, 9.819, 19.916], [4.129, 7.769, 17.201], [0.488, 9.89, 18.203], [8.514, 5.785, 19.307], [1.604, 6.336, 15.594], [8.492, 2.229, 15.624], [1.473, 4.97, 16.589], [8.701, 7.812, 15.124], [4.492, 8.282, 18.889], [7.146, 4.77, 19.838], [7.613, 9.271, 15.047], [6.796, 2.153, 15.239], [9.168, 4.221, 21.921], [10.424, 0.878, 20.718], [7.86, 4.444, 17.385], [6.838, 5.908, 15.328], [6.076, 8.345, 15.396], [2.682, 2.21, 17.283], [1.78, 2.885, 20.641], [4.145, 4.948, 20.136], [1.591, 9.279, 19.627], [5.283, 6.54, 16.038], [0.865, 2.911, 17.327], [6.432, 0.622, 14.721], [8.052, 9.964, 16.508]]}, "structure_after_r2SCAN": {"cell_angstrom": [10.5, 10.5, 31.0], "elements": "O O O O O Si Si O Si Si Si Si O O O O O O Si O O O Si O Si Si O Si Si O O O O O O Si O O O O Si O O O O Si Si Si O O O Si Si Si O O O O O O O Si O O O Si O O Si Si O O Hf Hf O Hf Hf O Hf O O O O O Hf O O O O Hf O O Hf Hf Hf Hf Hf O Hf O O Hf Hf O O O O O O O O Hf O O Hf O Hf O O O O O Hf O O Hf O O O O O Hf O O O O Hf O Hf O O O Hf O O O O O O O O O Mo V O O Mo O Mo O Mo V O O O O O Mo O O O Mo O O O", "tags": "1110001010101101001111000100110001011100111010110101001111011100011100002121211222111211111221211111222121112222222222212111111221222111211212221111111111111111111111111111111", "positions_angstrom": [[7.202, 0.791, 9.817], [1.266, 7.933, 9.837], [10.277, 8.681, 12.571], [3.056, 2.138, 5.465], [9.836, 2.84, 7.758], [6.588, 8.017, 8.715], [9.661, 7.201, 12.309], [6.633, 6.939, 7.511], [2.81, 8.243, 9.503], [5.746, 5.693, 7.023], [6.175, 3.871, 12.614], [9.728, 3.36, 6.204], [9.109, 9.967, 10.739], [3.447, 1.691, 13.329], [7.892, 8.933, 8.56], [2.56, 0.347, 11.235], [4.562, 0.267, 6.633], [6.863, 2.815, 7.698], [6.692, 6.79, 11.734], [2.033, 2.844, 11.573], [6.601, 3.959, 14.196], [6.61, 7.343, 10.201], [1.737, 2.535, 6.299], [1.404, 1.349, 7.375], [3.181, 6.99, 6.878], [0.684, 6.431, 10.068], [0.522, 5.616, 8.707], [4.098, 9.515, 7.499], [9.667, 10.145, 12.241], [3.843, 9.474, 13.092], [2.936, 9.624, 8.651], [5.341, 8.984, 8.388], [10.031, 4.957, 6.329], [0.24, 0.859, 12.287], [1.696, 6.51, 6.477], [1.345, 1.422, 11.225], [3.725, 8.213, 10.811], [2.787, 7.006, 12.949], [3.284, 7.019, 8.513], [5.412, 4.876, 8.384], [3.774, 0.407, 12.341], [0.574, 1.651, 9.844], [6.665, 5.171, 11.784], [1.871, 3.975, 7.068], [4.549, 3.835, 12.454], [6.883, 3.196, 6.103], [1.71, 5.819, 12.739], [3.087, 3.211, 12.763], [3.531, 8.483, 6.376], [2.248, 4.447, 13.479], [0.426, 2.668, 5.343], [3.936, 7.994, 12.402], [5.512, 3.273, 8.498], [0.095, 1.511, 8.331], [9.752, 6.683, 10.769], [8.055, 7.214, 12.551], [1.624, 5.615, 11.115], [5.12, 11.178, 19.337], [6.562, 4.777, 5.974], [5.183, 0.591, 11.544], [6.894, 2.529, 12.001], [8.4, 10.276, 9.322], [9.449, 0.382, 8.233], [4.343, 6.039, 6.298], [8.344, 2.953, 5.496], [6.231, 1.597, 10.837], [5.429, 2.718, 9.982], [5.438, 7.397, 12.56], [0.892, 5.282, 7.169], [4.426, 1.811, 6.256], [4.299, 2.592, 7.679], [5.72, 2.302, 5.408], [8.094, 2.92, 25.388], [2.64, 1.785, 20.683], [2.841, 1.777, 25.807], [1.201, 5.691, 21.344], [4.593, 2.927, 25.388], [10.376, 5.591, 16.34], [8.834, 6.831, 16.371], [2.838, 7.031, 25.815], [1.09, 4.18, 23.809], [9.841, 9.47, 25.757], [1.369, 10.035, 16.95], [6.609, 8.039, 21.872], [6.338, 1.637, 20.738], [6.345, 1.777, 25.811], [1.952, 6.913, 18.118], [4.385, 7.324, 15.117], [2.576, 10.818, 22.127], [7.926, 9.487, 21.678], [9.783, 10.4, 22.083], [1.088, 6.706, 24.001], [4.588, 8.181, 25.385], [9.751, 3.828, 17.512], [9.841, 10.838, 24.279], [6.343, 4.906, 18.635], [9.429, 1.641, 20.093], [8.184, 2.49, 21.528], [7.984, 4.471, 21.651], [10.493, 5.871, 19.606], [9.838, 7.029, 25.818], [1.09, 2.923, 25.388], [6.342, 10.842, 24.282], [5.498, 6.444, 17.625], [6.34, 7.033, 25.815], [1.358, 7.666, 21.304], [4.108, 8.624, 20.493], [4.475, 2.311, 21.403], [8.093, 1.455, 23.99], [6.34, 4.219, 25.762], [9.842, 4.215, 25.771], [2.84, 10.844, 24.279], [2.837, 9.472, 25.751], [1.09, 9.432, 23.798], [8.091, 8.178, 25.387], [1.09, 1.459, 23.993], [9.84, 5.588, 24.296], [8.1, 4.178, 23.809], [6.337, 9.473, 25.757], [3.309, 5.028, 16.423], [4.591, 9.433, 23.799], [4.437, 3.852, 18.575], [4.43, 4.326, 21.444], [3.155, 5.886, 22.201], [10.422, 10.136, 19.51], [1.085, 9.611, 21.452], [9.192, 8.045, 20.769], [8.095, 9.427, 23.801], [4.59, 6.705, 24.002], [9.052, 7.796, 18.074], [4.594, 1.459, 23.995], [6.341, 5.593, 24.293], [2.842, 4.218, 25.763], [8.805, 3.378, 19.214], [6.481, 8.775, 19.144], [2.481, 1.918, 18.542], [1.089, 8.18, 25.385], [6.227, 5.372, 22.271], [4.889, 7.248, 21.727], [9.839, 1.772, 25.809], [6.416, 10.815, 22.182], [8.092, 6.705, 24.001], [2.838, 5.591, 24.292], [4.592, 4.18, 23.806], [3.693, 2.388, 16.173], [6.308, 3.704, 20.375], [0.162, 6.217, 13.182], [10.411, 1.819, 18.066], [6.456, 3.403, 17.063], [8.52, 10.461, 13.373], [7.83, 10.866, 20.061], [4.399, 8.914, 17.43], [1.115, 10.919, 18.349], [9.115, 6.899, 19.562], [1.745, 7.226, 15.452], [8.84, 3.135, 15.865], [1.77, 6.054, 16.67], [8.938, 8.48, 15.139], [4.913, 9.398, 19.074], [7.744, 5.892, 20.014], [8.058, 10.058, 15.169], [7.145, 2.957, 15.578], [9.83, 5.315, 22.091], [11.198, 1.898, 20.866], [8.141, 5.307, 17.525], [6.982, 6.799, 15.55], [6.531, 9.3, 15.868], [3.163, 3.378, 17.421], [2.465, 3.955, 20.805], [4.932, 5.916, 20.217], [2.343, 10.346, 19.716], [5.544, 7.649, 16.256], [1.327, 4.017, 17.496], [6.916, 1.356, 15.171], [8.974, 10.78, 16.345]]}, "run_times": ["melt and quench of 2 cells with the learned potential PET-MAD, 64 runs (175 atoms): 3,344 to 6,126 s each on 4 vCPUs (AMD EPYC, Intel Xeon).", "r²SCAN relaxation, 128 runs (175 atoms): 108 to 1,922 s each on 16 vCPUs (AMD EPYC, Intel Xeon).", "HSE06 single point, 3 runs (175 atoms): 608 to 1,364 s each on 16 vCPUs (AMD EPYC, Intel Xeon)."]}